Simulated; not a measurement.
{"formula": "SrAgSi", "space_group": "I-4m2", "property": "optical response and colour of a metal", "method": {"name": "r²SCAN", "program": "dft", "known_error": "In our tests on 21 metals, its reflectance near 633 nm missed the measured one by 4 percentage points in the median, but by 19 to 28 in copper, TiN and AuAl₂, and in an earlier test by 38 in VN."}, "notes": ["The spectrum is that of independent particles, without local fields or spin–orbit coupling. The free electrons' damping isn't calculated, but taken as 0.1 eV. The transitions between bands are smeared by 0.1 eV, and their lifetimes, which would smooth peaks and dips, are left out.", "A reflectance is a flat surface's at normal incidence, and the colour is that of its mirror reflection in daylight. They and ε are means over polarisations. The film is free-standing and has that mean ε, and the sunlight is AM1.5G. The sphere is far smaller than the wavelength, and a value for a range is a mean over photon energy. The dip is the lowest clear local minimum from 390 to 750 nm, and its place is only rough.", "r²SCAN puts the filled d bands of Ag too high, so any transitions from them begin too low, in a true metal by some tenths of an eV.", "The lowest plasmon is taken as the first energy at which ε₁ rises through zero with an ε₂ under 2, or under 5 if that zero is sharp. The strongest peak of energy loss can lie far higher."], "values": {"unscreened_plasma_energy_of_free_electrons_eV": 2.88, "least_unscreened_plasma_energy_over_polarisations_eV": 2.66, "polarisation_of_plasmon_and_onset": "along c", "lowest_plasmon_eV": 4.83, "interband_onset_eV": null, "width_of_clear_window_above_plasmon_eV": 0.0, "reflectance_percent": {"450 nm": 39, "550 nm": 54, "633 nm": 51, "650 nm": 50}, "permittivity_at_633_nm": {"ε1": -2.0, "ε2": 14}, "dip_in_reflectance": {"wavelength_nm": 420, "reflectance_percent": 33}, "interband_ε2": {"0.5 eV": 70, "0.75 eV": 44, "1 eV": 18, "1.25 eV": 13, "1.5 eV": 11, "2 eV": 14, "3 eV": 6.9, "5 eV": 4.9}, "plasmonic_quality_−ε1/ε2_at_633_nm": 0.14, "colour_CIELAB": {"L*": 78, "a*": -8, "b*": 14, "C*": 16}, "sunlight_absorbed_by_an_opaque_piece_percent": 48, "daylight_through_a_10_nm_film_percent": 38, "width_of_hyperbolic_range_eV": 0.0, "absorption_of_a_small_sphere_in_water_um2_per_um3": {"400 to 700 nm": 26, "700 to 1350 nm": 9.6}, "mean_interband_ε2_from_800_to_2500_nm": 29}, "structure": {"cell": {"a": 4.459, "c": 15.17}, "sites": [["Sr", "2a", 0, 0, 0], ["Sr", "2c", 0, 0.5, 0.25], ["Ag", "4e", 0, 0, 0.4088], ["Si", "4f", 0, 0.5, 0.6731]], "relaxed_in": "r²SCAN", "starting_structure": "a calculated one from the Alexandria database"}, "ground_state": {"method": "r²SCAN", "program": "dft", "energy_above_hull_meV_per_atom": 88, "magnetic_order": "none"}, "notes_on_the_results": {"notes": ["The free electrons' plasma energy is 2.88 eV (2.7 across c and 3.3 along c). The plasmon is given for light polarised along c, where the crystal conducts best. That polarisation's ε₁ first rises through zero at 0.33 eV, but with an ε₂ of 100 that is too damped to count as a plasmon. The lowest zero that is sharp, or has little loss, is the plasmon at 4.83 eV. By axis, the lowest plasmons are: none under 8 eV (a zero at 1.39 eV is too damped) across c and 4.83 eV (a zero at 0.33 eV is too damped) along c.", "Up to 8 eV, the mean ε₂ of the transitions between bands has local peaks of 70 at 0.5 eV, 15 at 1.8 eV and 6.9 at 5.3 eV. For light polarised along c, the ε₂ of the transitions between bands is already over 1 at 0.3 eV, the lowest energy that is looked at, so no onset is given. It is over 1 at the plasmon, so no clear window, in which it would stay under 1, opens there.", "At 633 nm, by axis, ε is 4.3 + 13i across c and −15 + 18i along c. Depending on the polarisation, it reflects 41% across c and 71% along c, a contrast of 30 points.", "Between 0.5 and 5 eV, a small sphere of it in water absorbs with its most prominent peak at 2.68 eV, where its cross-section for each volume is 48 μm² per μm³ and ε is −3.3 + 3.2i for the polarisation that absorbs most. By 5 eV that cross-section has risen further, to 59. The sphere's plasmon needs ε₁ near −3.5 and a small ε₂.", "From 1.40 eV to 2.91 eV, ε₁ is negative for one polarisation and positive for another, and that is the widest of several such stretches. But to count as hyperbolic it has to be larger in size than ε₂ in both, and no such range is 0.05 eV wide. Within that stretch it comes nearest at 1.80 eV, where ε is 6.0 + 11i across c and −13 + 24i along c."]}, "run_times": {"this_property": ["r²SCAN single point with independent-particle optics (6 atoms, 400 k-points, 200-point k-mesh for the optics, 88 bands, k·p interpolation between the k-points): 41 s on 4 vCPUs (AMD EPYC)."]}}